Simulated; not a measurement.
{"formula": "BaPd(PO4)2", "space_group": "C2/m", "property": "point defect", "of": {"defect": "Pd on Ba's site"}, "method": {"name": "r²SCAN supercell at one k-point, searched from several starting structures in PBEsol, relaxed in VASP, given its energies by single points in our DFT code, corrected for its size, and set against HSE06's band edges", "program": "VASP 6.6.1 for the supercells' structures, with our DFT code for their energies, our DFT code for the band edges and the permittivity, and pydefect 0.10.1 for the correction", "known_error": "This sort of defect wasn't checked systematically, but donors' levels deeper than 0.1 eV were 0.4 eV from measured ones on average, and anion vacancies' 0.6 eV; formation energies were 0.5 eV off for Schottky and Frenkel pairs, nearly all in halides, and a like calculation of neutral oxygen vacancies was 0.8 eV off. All those tests but the oxygen vacancies' had VASP's energies for the supercells, and not our DFT code's. The cells weren't relaxed again in our DFT code, which would usually change the energies only slightly."}, "notes": ["Charges from +4 to 0 were calculated, in a supercell of 96 atoms whose images lie 10.6 Å apart. There, at one mean-value k-point, away from Γ, VASP relaxed 22 defect structures with PBEsol, and then, with r²SCAN, the best at each charge that the defect held. A relaxation stops, often at its first step in the second functional, once it is predicted to gain under 4 meV more in the first or 8 meV in the second, and that gain is counted. One that runs out of steps may have up to 50 meV left. The size correction (after Kumagai and Oba) uses a static permittivity of 7.2 to 12.8 by axis.", "Each charge's spin was chosen at a k-point that splits degenerate levels, and in PBEsol unless another came close there, so a higher one may be the true one. Only the nearest neighbours are listed, so longer bonds may be left out. In such a compound of Pd, HSE06's gap may be too wide as well as too narrow, and the levels' depths err with it. The edges' error also passes into the formation energies of charged states, and of those with a shallow or localised carrier.", "The remaining notes are on the crystal's structure and ground state.", "In our tests on compounds of Rh, Ir, Pd, Pt or Au with oxygen or a halogen, the gap in r²SCAN was typically 30 to 50% narrower than HSE06's, which may itself be too wide."], "caution": "Some of these results are doubtful; see the notes after them.", "structure": {"cell": {"a": 7.972, "b": 5.216, "c": 7.779, "beta": 95.59}, "sites": [["Ba", "2a", 0, 0, 0], ["Pd", "2c", 0, 0, 0.5], ["P", "4i", 0.3747, 0, 0.6963], ["O", "4i", 0.2471, 0, 0.5371], ["O", "4i", 0.3152, 0, 0.8753], ["O", "8j", 0.0098, 0.2577, 0.3118]], "relaxed_in": "r²SCAN", "starting_structure": "a calculated one from the Open Quantum Materials Database"}, "values": {"host_band_gap_eV": 2.6, "stable_charges": [0], "further_charges_may_be_stable": true, "transition_levels": [], "formation_energy_with_fermi_level_at_valence_band_top_eV": {"0": 1.89}, "formation_energy_with_fermi_level_in_mid_gap_eV": 1.89, "growth_for_these_energies": {"chemical_potentials_from_elements_at_0_K_eV": {"Pd": -1.33, "Ba": -8.95}, "in_equilibrium_with": ["solid BaPdP₂O₇ from the Materials Project", "solid PdO₂ (structure by analogy)", "solid PdP₂O₇ (structure by analogy)"]}, "opposite_growth": {"chemical_potentials_from_elements_at_0_K_eV": {"Pd": -1.33, "Ba": -8.46}, "in_equilibrium_with": ["solid BaPdP₂O₇ from the Materials Project", "solid Ba₂P₂O₇ from the Materials Project"], "adds_to_formation_energy_eV": 0.49}}, "ground_state": {"method": "r²SCAN", "program": "our DFT code", "energy_above_hull_meV_per_atom": 2, "magnetic_order": "none"}, "notes_on_the_results": {"notes": ["Aligned by the mean electrostatic potential, HSE06's valence-band top lies 1.03 eV below r²SCAN's, and its conduction-band bottom 0.32 eV above r²SCAN's, whose gap is 1.25 eV with the supercell's settings. Unless it is said below, a deep level stays put while those edges move, so its depth changes by that edge's shift.", "The formation energies and levels are from single points in our DFT code with r²SCAN, at the same k-point, on the structures that VASP relaxed: the perfect cell's and the defect's at charges of +2 and 0. The elements' energies are our DFT code's too, as the chemical potentials are. The structures, the spins and the orbitals that decide which states count are VASP's. So are r²SCAN's own gap and band edges above.", "The defect is neutral at every Fermi level, with no level in the gap.", "At a charge of 0, it has 4 O at 1.99 to 2.14 Å, where Ba had 10 O at 2.77 to 3.10 Å (of which 6 O are now 3.29 to 4.75 Å away), and lies 1.7 Å off the site.", "By these energies the crystal can't form from O₂ at 1000 K and 1 bar (−1.10 eV for O), so the growth that needs the least of that gas is taken, whether or not it is the best.", "Where Pd has a partly filled d or f shell, its levels are less sure, since r²SCAN misplaces such a shell. No run was made at a negative charge, since the search stops where PBEsol shows no level of the defect's own for more electrons, so such a state isn't ruled out.", "With the Fermi level at the valence-band top, the formation energy is 3.56 eV at a charge of +2. By these runs that charge is never stable, and in a larger cell the defect may not keep it."]}, "run_times": {"this_property": ["Our DFT code, r²SCAN single point (12 atoms, 64 k-points): 9 s on 4 vCPUs (Intel Xeon).", "Our DFT code, HSE06 single point with band energies (12 atoms, 108 k-points, bands at 9 k-points): 4.3 min on 16 vCPUs (Intel Xeon).", "Our DFT code, r²SCAN single point with band energies (12 atoms, 108 k-points, bands at 4 k-points): 15 s on 4 vCPUs (Intel Xeon).", "Our DFT code, r²SCAN DFPT Γ-point phonons, permittivity and Born charges with their ground state (12 atoms, 96 k-points, further k-points of its own for the field's response): 31 s on 16 vCPUs (Intel Xeon).", "pydefect, finite-size charge corrections, 16 runs: 2 to 3 s each on 4 vCPUs, summing to 38 s.", "Our DFT code, r²SCAN single point, 3 runs (96 atoms, 1 k-point): from 56 s to 2.4 min on 4 vCPUs (Intel Xeon), summing to 4.5 min.", "Its runs, timed or not, include those on the perfect crystal, and any on an element, but not those behind its hull of competing phases."]}}